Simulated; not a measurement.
{"step": "CH2CH* → C2H2* + H*", "face": "TaSi₂(10-12)", "about": "Part of a network of reactions for the thermal atomic layer deposition of TaSi2 on itself. The slab was cut from the crystal at rev-vdW-DF2's lattice (a = 4.800, c = 6.586 Å), and is 7.6 Å thick, with its lowest 52% of atoms held and Si outermost. In rev-vdW-DF2 it had the lowest surface energy of 24 endings of 6 low-index faces that aren't polar, each in its smallest cell, at chemical potentials midway between those of the film's equilibria with its two neighbouring solids. In rev-vdW-DF2's tests of this slab with Cl, CO and an adatom, a finer k-mesh than the energies' moved an energy of adsorption by up to 0.009 eV (0.6%), a wider cell (where the site was the same) by 0.01 eV (0.7%), and more held layers by 0.06 eV (3.8%), where the percentages are of those energies' mean size.", "method": "Plane-wave PAW DFT in our DFT code. rev-vdW-DF2 made the structures and vibrations, from starts that learned potentials proposed, and r²SCAN+rVV10, optB88-vdW and RPBE are single points on those structures. optB88-vdW is close kin to rev-vdW-DF2, so their agreement shows little, and RPBE has no dispersion, so it binds large fragments too weakly. A star marks what is adsorbed. Each fragment is alone in its cell on a clean face, where a film that grows is crowded and rough. Energies are electronic, with no zero-point energy unless they say so. The slab is Ta27Si60, with its lowest 45 atoms held, in a cell of 1.53 nm² by 22.5 Å, with a dipole correction. Its k-mesh is 2×2 shifted for structures and 3×3 shifted for energies, which are extrapolated from a Gaussian smearing of 0.2 eV. Each energy had a search for lower electronic states. rev-vdW-DF2's also tested for a magnet, and the other methods have spin only where it found one. Wavenumbers are with the slab held still, so by the reduced mass the stretch of a bond to one of its atoms is too low, by up to about half where that atom is much the lighter. Reactants and products are each at their lowest found, and apart, from runs that aren't among those timed here. Atoms count as bonded within 1.22 times the sum of their covalent radii plus 0.1 Å, and hollows of different stacking aren't told apart.", "search": "The learned potential PET-MAD began 18 scans and 40 guesses with the bonds half made, and refined the lowest, which it also tried at 24 other places. Another learned potential climbed from 32 copies of the lowest tops. DFT tried 3 of the lowest paths, and a lower one may exist. Moves between sites and conformers are taken to be faster than the step. One calculator jumped between all these structures, which is the likely cause of any warning on its trajectory's energy.", "known_errors": ["Against 15 barriers of small molecules on Ru, Rh, Ir and NiAl, derived from measurements (three are those of functionals that match molecular beams, one of them RPBE), the mean absolute error was 0.41 eV (46% of the mean size) in rev-vdW-DF2, 0.50 (55%) in r²SCAN+rVV10, 0.35 (39%) in optB88-vdW and 0.16 (18%) in RPBE. On average rev-vdW-DF2 put the 7 from the gas 0.56 eV (77%) too low, the 5 splittings on the surface 0.29 eV (31%) too low and the 3 recombinations 0.28 eV (22%) too high. In rev-vdW-DF2, 29 differences between them of over 0.2 eV (0.87 on average) were 58% off, and 86% had the right sign. So rev-vdW-DF2 missed our pass mark (0.2 eV and 25%, with differences under 50% off and 85% right in sign). RPBE met it. Trends between faces are barely tested. No measured case had a halogen, a precursor or a large ligand, or was on Mo or a silicide.", "A random 162 steps were searched again on PET-MAD alone, about three times as hard and from another seed. In rev-vdW-DF2 its top was over 0.1 eV lower (about 14% of a typical barrier) in 24, and that much higher in 11. Only 10 of the lower ones were converged saddles that lead to the products, and those were at most 0.5 eV lower.", "As a test of the program alone, VASP made r²SCAN+rVV10 single points on the same structures for 1099 steps of smaller fragments without spin. Its barriers differed from our DFT code's by a mean 0.004 eV (0.6% of their mean size), and by at most 0.03."], "outcome": "The top is a saddle that was converged on DFT's forces, with a negative curvature along its mode. DFT relaxations from its two sides gave the structures before and after it. Those could stop at 0.05 eV/Å, so either may be a shelf and no true minimum.", "top_above_the_reactants_eV": {"rev-vdW-DF2": 0.63, "r²SCAN+rVV10": 0.8, "optB88-vdW": 0.63, "RPBE": 0.76, "range": "0.17 eV, 24% of their mean size (0.17 eV without RPBE)"}, "reaction_energy_eV": {"rev-vdW-DF2": -0.04, "r²SCAN+rVV10": 0.0, "optB88-vdW": -0.08, "RPBE": 0.09, "range": "0.17 eV, of values near zero (0.08 eV without RPBE)", "signs": "differ, but only by RPBE's"}, "rates": {"about": "By transition-state theory, at kT/h over the highest in free energy of the top and the two sides, with no tunnelling, diffusion or count of equivalent paths. Where two fragments meet, a constant is per site, and is to be multiplied by both coverages. The adsorbate's atoms vibrate harmonically on a rigid slab, with imaginary modes and those under 50 cm⁻¹ raised to that, which understates the entropy of what is loosely bound.", "°C": [200, 300, 400], "forward": {"rev-vdW-DF2_zero_point_change_to_the_top_eV": -0.13, "rev-vdW-DF2_prefactor_over_the_top_at_300_°C_per_s": "3.9e+12", "log10_rate_constant_per_s": {"rev-vdW-DF2": [7.3, 8.2, 8.9], "r²SCAN+rVV10": [5.5, 6.8, 7.7], "optB88-vdW": [7.2, 8.2, 8.9], "RPBE": [5.9, 7.1, 7.9], "range": [1.8, 1.4, 1.2], "range_without_RPBE": [1.8, 1.4, 1.2]}}, "backward": {"rev-vdW-DF2_zero_point_change_to_the_top_eV": -0.03, "rev-vdW-DF2_prefactor_over_the_top_at_300_°C_per_s": "7.6e+12", "log10_rate_constant_per_s": {"rev-vdW-DF2": [6.0, 7.3, 8.1], "r²SCAN+rVV10": [4.7, 6.2, 7.2], "optB88-vdW": [5.6, 6.9, 7.8], "RPBE": [6.0, 7.3, 8.1], "range": [1.3, 1.1, 0.9], "range_without_RPBE": [1.3, 1.1, 0.9]}}}, "in_rev-vdW-DF2": {"apart": {"CH2CH*": "C to 1 Si and 1 Ta (×2)", "C2H2*": "C to 1 Si and 1 Ta (×2)", "H*": "H to 1 Si and 1 Ta"}, "along_the_path": {"before": {"eV_against_the_top_on_the_structures_mesh": -0.06, "parting_C3–H4_Å": 1.2, "bonded": "C to 1 Si and 1 Ta (×2); H to 1 Ta"}, "top": {"eV_against_the_top_on_the_structures_mesh": 0.0, "parting_C3–H4_Å": 1.47, "bonded": "C to 1 Si and 1 Ta (×2); H to 1 Ta"}, "after": {"eV_against_the_top_on_the_structures_mesh": -0.47, "parting_C3–H4_Å": 2.34, "bonded": "C to 1 Si and 1 Ta (×2); H to 2 Ta"}}, "at_the_top": {"bonds_to_the_slab_Å": {"C1–Si(s)": [1.85], "C1–Ta(s)": [2.39], "C3–Si(s)": [1.95], "C3–Ta(s)": [2.35], "H4–Ta(s)": [1.89]}, "own_bonds_Å": {"C1–H2": 1.1, "C1–C3": 1.43, "C3–H5": 1.1}, "bader_charge_e": -1.7, "bader_charges_e": {"C1": -0.93, "H2": 0.04, "C3": -0.72, "H4": -0.17, "H5": 0.07}, "work_function_eV": {"clean": 4.94, "with_it": 4.68}, "d_band_centre_of_the_bonded_atoms_when_clean_eV": 0.61, "largest_move_of_a_slab_atom_Å": 0.16, "wavenumbers_cm-1": "696i 285 329 388 513 599 669 752 960 1041 1180 1224 1553 2992 3009", "structure_Å": "C1 0.00 0.00 0.82; H2 -0.88 0.27 1.42; C3 0.62 -1.27 1.07; H4 -0.18 -2.36 0.49; H5 0.47 -1.76 2.03; Ta(s) -0.24 -1.37 -1.12; Si(s) 0.72 1.23 -0.36; Si(s) 2.20 -1.87 0.10"}}, "run_times": ["a search for a fragment's poses with the learned potential PET-MAD (92 atoms): 189 s on 16 vCPUs (AMD EPYC).", "a search for a step's saddles with the learned potential PET-MAD (92 atoms): 821 s on 16 vCPUs (Intel Xeon).", "rev-vdW-DF2 search for a saddle and its ends in our DFT code, with the learned potential PET-MAD choosing the steps (92 atoms): 1,011 s on 16 vCPUs (AMD EPYC).", "rev-vdW-DF2 relaxation of a slab in our DFT code (87 atoms): 36 s on 16 vCPUs (AMD EPYC).", "rev-vdW-DF2 single point on a slab in our DFT code, with a search for lower electronic states, 3 runs (87 to 92 atoms): 24 to 301 s each on 16 vCPUs (AMD EPYC).", "r²SCAN+rVV10 single point on a slab in our DFT code, with a search for lower electronic states, 2 runs (87 to 92 atoms): 109 to 166 s each on 16 vCPUs (AMD EPYC).", "optB88-vdW single point on a slab in our DFT code, with a search for lower electronic states, 2 runs (87 to 92 atoms): 45 to 322 s each on 16 vCPUs (AMD EPYC, Intel Xeon).", "RPBE single point on a slab in our DFT code, with a search for lower electronic states, 2 runs (87 to 92 atoms): 39 to 57 s each on 16 vCPUs (AMD EPYC).", "searches for saddles and their ends with a learned potential, and not DFT (92 atoms): 6 s on one shared H100.", "rev-vdW-DF2 force constants of an adsorbate by finite differences in our DFT code (92 atoms): 596 s on 16 vCPUs (AMD EPYC)."]}